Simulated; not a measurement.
{"formula": "Rb4MgCd3Cl12", "space_group": "Im-3m", "property": "relaxed structure and formation energy", "method": {"name": "r²SCAN+rVV10", "program": "dft", "known_error": "On compounds with a large volume per atom in our tests, it missed measured formation enthalpies by 0.06 eV per atom and volumes by 1.7% on average."}, "notes": ["A learned potential took the relaxation's first steps, and DFT finished it. No distortion of lower symmetry was looked for, except any that an order of spins or orbitals brings, so the crystal may be unstable against one.", "The hull is built from a list of measured and predicted phases of these elements, in the same method. Most of those were relaxed by a learned potential and then loosely by DFT, which in a few left the potential's cell as it was.", "A label such as Cl1 counts that element's sites, in the structure's order.", "The formation energy is relative to bcc Rb, hcp Mg, hcp Cd and Cl₂ molecules.", "Our list of phases has no other structure of this formula, so none was compared.", "The gap of a halide in r²SCAN+rVV10 is typically 25 to 35% too narrow, by our tests."], "caution": "Some of these results are doubtful; see the notes after them.", "structure": {"cell": {"a": 10.255}, "sites": [["Rb", "8c", 0.25, 0.25, 0.25], ["Mg", "2a", 0, 0, 0], ["Cd", "6b", 0, 0.5, 0.5], ["Cl", "12d", 0.25, 0, 0.5], ["Cl", "12e", 0.2435, 0, 0]], "relaxed_in": "r²SCAN+rVV10", "before_relaxation": {"source": "a calculated one from the Alexandria database", "space_group": "Im-3m", "cell": {"a": 10.457}, "sites": [["Rb", "8c", 0.25, 0.25, 0.25], ["Mg", "2a", 0, 0, 0], ["Cd", "6b", 0, 0.5, 0.5], ["Cl", "12d", 0.25, 0, 0.5], ["Cl", "12e", 0.243, 0, 0]]}}, "values": {"formation_energy_eV_per_atom": -1.928, "energy_above_hull_meV_per_atom": 21, "cohesive_energy_eV_per_atom": 3.17, "band_gap_eV": 2.98, "density_g_per_cm3": 3.48, "volume_Å3_per_atom": 26.96, "magnetic_order": "none", "dimensions_of_bonding": 3, "is_polar": false, "nearest_neighbours_Å": {"Mg–Cl": 2.5, "Cd–Cl": 2.56, "Rb–Cl": 3.63}, "neighbours": {"Rb": "12 Cl at 3.63 Å [RbCl₁₂ cuboctahedron]", "Mg": "6 Cl at 2.50 Å [MgCl₆ octahedron]", "Cd": "6 Cl (4 at 2.56 and 2 at 2.63 Å) [CdCl₆ octahedron]", "Cl1": "2 Cd at 2.56 Å (180° apart) and 4 Rb at 3.63 Å", "Cl2": "1 Mg at 2.50 Å, 1 Cd at 2.63 Å and 4 Rb at 3.63 Å"}, "lowest_mixture_of_other_formulas": [{"formula": "RbCdCl3", "space_group": "Pnma", "share_of_atoms": 0.75, "formation_energy_eV_per_atom": -1.829, "structure_is_from": "the Materials Project"}, {"formula": "RbMgCl3", "space_group": "P6_3/mmc", "share_of_atoms": 0.25, "formation_energy_eV_per_atom": -2.307, "structure_is_from": "the Materials Project"}], "energy_above_that_mixture_meV_per_atom": 21}, "notes_on_the_results": {"notes": ["No moments survive from a start with parallel spins.", "Whether the band gap is direct is left open, since the calculated cell is nearly 4 copies of a smaller one, whose bands it folds together."]}, "run_times": {"relaxation_and_ground_state": ["The learned potential PET-MAD, first guess at the structure, which DFT may not use (20 atoms): 18 s on 4 vCPUs (AMD EPYC).", "r²SCAN+rVV10 single point, 2 runs (20 atoms): 18 s (5×5×5 k-mesh) and 47 s (3×3×3 k-mesh, spin-polarised) on 4 vCPUs (Intel Xeon).", "r²SCAN+rVV10 relaxation (20 atoms, 3×3×3 k-mesh, 5 steps): 21 s on 16 vCPUs (Intel Xeon).", "r²SCAN+rVV10 single point with band energies (20 atoms, 3×3×3 k-mesh, bands at 22 k-points): 19 s on 16 vCPUs (Intel Xeon).", "r²SCAN+rVV10 single point with band energies (20 atoms, 3×3×3 k-mesh, bands at 2 k-points): 15 s on 4 vCPUs (Intel Xeon).", "Together these used 17 vCPU-minutes."]}}